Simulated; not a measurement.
{"formula": "NaTl4Br5", "space_group": "Immm", "property": "Bader charges", "method": {"name": "r²SCAN+rVV10, with Bader's analysis of the density", "program": "our DFT code", "known_error": "In our tests on over 100 crystals, our DFT code's and VASP's mean charges of an element differed by 0.01 e in the median, and by about 0.3 e at most, in perchlorates, where our DFT code's match a calculation with all the electrons."}, "notes": ["Sites are numbered by element in the order of the structure's list, and are given only where an element's atoms differ by 0.05 e or more.", "A Bader charge is not an oxidation state: in a salt it's usually smaller, and in an alloy it also counts how the atoms share the space.", "Our own script averages the atoms' charges, and gives any maximum of the density on a bond between two like atoms of a non-metal or metalloid to those atoms.", "The values leave out spin–orbit coupling.", "The remaining notes are on the crystal's structure and ground state.", "Without spin–orbit coupling, the gap in r²SCAN+rVV10 of a halide of Tl or Pb is typically about 10% too narrow.", "With spin–orbit coupling a gap in r²SCAN+rVV10 is usually too narrow, so it needn't be nearer the real one than the gap without."], "values": {"mean_charges_e": {"Na": 0.88, "Tl": 0.66, "Br": -0.71}, "charges_of_unlike_sites_e": {"Br1": -0.72, "Br2": -0.75, "Br3": -0.67}, "mean_basin_volumes_Å3": {"Na": 10.3, "Tl": 32.4, "Br": 39.6}}, "structure": {"cell": {"a": 4.424, "b": 6.481, "c": 23.561}, "sites": [["Na", "2a", 0, 0, 0], ["Tl", "4i", 0, 0, 0.192], ["Tl", "4i", 0, 0, 0.3998], ["Br", "2d", 0.5, 0, 0.5], ["Br", "4j", 0.5, 0, 0.0838], ["Br", "4j", 0.5, 0, 0.2929]], "relaxed_in": "r²SCAN+rVV10", "starting_structure": "a calculated one from the Alexandria database"}, "ground_state": {"method": "r²SCAN+rVV10", "program": "our DFT code", "energy_above_hull_meV_per_atom": 38, "magnetic_order": "none"}, "run_times": {"this_property": ["Our DFT code, r²SCAN+rVV10 single point with Bader charges (10 atoms, 120 k-points): 33 s on 4 vCPUs (Intel Xeon)."]}}